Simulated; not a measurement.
{"formula": "C24H30N4O6P2", "space_group": "P-1", "property": "band gap", "method": {"name": "HSE06, without phonons or spin–orbit coupling, but for the values that name the coupling", "program": "dft", "known_error": ""}, "notes": ["Coordinates of k are in the reciprocal axes of the conventional cell."], "structure": {"cell": {"a": 7.855, "b": 9.306, "c": 9.668, "alpha": 119.79, "beta": 101.23, "gamma": 98.67}, "sites": [["C", "2i", -0.0204, 0.1688, 0.4682], ["C", "2i", 0.0023, 0.1634, 0.2109], ["C", "2i", 0.045, 0.5911, 0.0514], ["C", "2i", 0.0613, 0.2926, 0.9177], ["C", "2i", 0.1757, 0.4115, 0.4908], ["C", "2i", 0.2288, 0.5007, 0.669], ["C", "2i", 0.2465, 0.3527, 0.9869], ["C", "2i", 0.2383, 0.6512, 0.1209], ["C", "2i", 0.2608, 0.4963, 0.4229], ["C", "2i", 0.3346, 0.5319, 0.0894], ["C", "2i", 0.3497, 0.6624, 0.7656], ["C", "2i", 0.3833, 0.6567, 0.5277], ["H", "2i", 0.0065, 0.8449, 0.1635], ["H", "2i", -0.0202, 0.2483, 0.1667], ["H", "2i", 0.0809, 0.7516, 0.4392], ["H", "2i", 0.1251, 0.9378, 0.8435], ["H", "2i", 0.1261, 0.9494, 0.6297], ["H", "2i", 0.0868, 0.1364, 0.5275], ["H", "2i", 0.1076, 0.1051, 0.167], ["H", "2i", 0.1728, 0.4449, 0.7311], ["H", "2i", 0.2322, 0.436, 0.2891], ["H", "2i", 0.326, 0.2618, 0.9595], ["H", "2i", 0.3848, 0.7402, 0.9012], ["H", "2i", 0.3819, 0.0565, 0.5687], ["H", "2i", 0.4523, 0.7258, 0.4819], ["H", "2i", 0.4809, 0.5776, 0.1441], ["H", "2i", 0.5182, 0.8646, 0.7732], ["P", "2i", 0.3598, 0.8804, 0.2421], ["O", "2i", 0.2927, 0.9763, 0.3898], ["O", "2i", 0.3425, 0.9422, 0.1236], ["O", "2i", 0.4361, 0.1132, 0.6965], ["N", "2i", 0.0507, 0.2569, 0.3931], ["N", "2i", 0.4256, 0.7388, 0.696]], "relaxed_in": "r²SCAN+rVV10", "starting_structure": "a measured one from the Crystallography Open Database"}, "values": {"band_gap_eV": 3.96, "gap_type": "indirect, but nearly direct", "valence_top_at": "zone-boundary point k = (0.5, 0, 0)", "conduction_bottom_at": "Γ", "least_direct_gap_eV": 3.98, "least_direct_gap_at": "Γ", "band_gap_with_spin_orbit_eV": 3.96}, "ground_state": {"method": "r²SCAN+rVV10", "program": "dft", "energy_above_hull_meV_per_atom": 158, "band_gap_eV": 3.2, "magnetic_order": "none"}, "notes_on_the_results": {"notes": ["Spin–orbit coupling doesn't change the gap in r²SCAN on this structure, and so is taken not to change HSE06's.", "The remaining notes are on the crystal's structure and ground state.", "Its volume ends 6% smaller than in the measured structure from which it began. The calculation leaves out thermal and zero-point expansion."]}, "run_times": {"this_property": ["HSE06 single point with band energies (66 atoms, 12 k-points, bands at 7 k-points): 31 s on 16 vCPUs (Intel Xeon).", "r²SCAN single point, 2 runs (66 atoms): 5 s (18 k-points) and 12 s (80 k-points) on 16 vCPUs (AMD EPYC).", "r²SCAN single point with band energies, 2 runs (66 atoms, 18 k-points): 5 s (bands at 7 k-points) and 19 s (bands at 88 k-points) on 16 vCPUs (AMD EPYC).", "r²SCAN+SOC single point with band energies (66 atoms, 18 k-points, with a search for the band edges over many further k-points): 1.7 min on 16 vCPUs (Intel Xeon).", "Together these used 47 vCPU-minutes.", "Of these, the runs added for a study of the band edges with spin–orbit coupling (methods run: r²SCAN, r²SCAN+SOC) used 39 vCPU-minutes.", "A calculation may also rest on runs that weren't added for it."]}}